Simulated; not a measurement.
{"formula": "Pt8Al21", "space_group": "I4_1/a", "property": "electric field gradients and quadrupole couplings", "method": {"name": "r²SCAN", "program": "dft", "known_error": "In our tests on 74 crystals, 83 quadrupole couplings of various elements lay typically 10% from the measured ones, and within 25% four times in five, though small ones can be far off."}, "notes": ["The gradients are for atoms at rest. Vzz is the tensor's principal value of largest size. A coupling is the size of eQVzz/h, for the isotope's tabulated quadrupole moment Q (Stone, IAEA, INDC(NDS)-0833, 2021). A site's number counts its element's sites in the structure's order.", "Spin–orbit coupling is left out, which can move the gradients at and beside Pt. In our tests it moved some heavy elements' by next to nothing, and Bi's in Bi₂Se₃ by over half."], "caution": "Some of these results are doubtful; see the notes after them.", "structure": {"origin_choice": 2, "cell": {"a": 12.962, "c": 10.685}, "sites": [["Pt", "16f", 0.093, 0.119, 0.9703], ["Pt", "16f", 0.0984, 0.4648, 0.6672], ["Al", "4a", 0, 0.25, 0.125], ["Al", "16f", 0.0095, 0.4682, 0.1458], ["Al", "16f", 0.0532, 0.1599, 0.7241], ["Al", "16f", 0.0683, 0.1579, 0.3537], ["Al", "16f", 0.0884, 0.4981, 0.427], ["Al", "16f", 0.2093, 0.0306, 0.1501]], "relaxed_in": "r²SCAN", "starting_structure": "a calculated one from the Materials Project"}, "values": {"sites": {"Pt1": {"Vzz_1e21_V_per_m2": null}, "Pt2": {"Vzz_1e21_V_per_m2": null}, "Al1": {"Vzz_1e21_V_per_m2": -0.12, "asymmetry": 0.0, "Vzz_axis": "along c", "isotope": "27Al", "quadrupole_coupling_size_MHz": 0.435, "highest_NQR_line_MHz": 0.131}, "Al2": {"Vzz_1e21_V_per_m2": -0.6, "asymmetry": 0.76, "Vzz_axis": "at 26° to its shortest bond (to Pt)", "isotope": "27Al", "quadrupole_coupling_size_MHz": 2.12, "highest_NQR_line_MHz": 0.583}, "Al3": {"Vzz_1e21_V_per_m2": 1.59, "asymmetry": 0.46, "Vzz_axis": "at 71° to its shortest bond (to Pt)", "isotope": "27Al", "quadrupole_coupling_size_MHz": 5.62, "highest_NQR_line_MHz": 1.62}, "Al4": {"Vzz_1e21_V_per_m2": -2.34, "asymmetry": 0.43, "Vzz_axis": "at right angles to c", "isotope": "27Al", "quadrupole_coupling_size_MHz": 8.3, "highest_NQR_line_MHz": 2.41}, "Al5": {"Vzz_1e21_V_per_m2": -0.68, "asymmetry": 0.26, "Vzz_axis": "at 30° to its shortest bond (to Pt)", "isotope": "27Al", "quadrupole_coupling_size_MHz": 2.42, "highest_NQR_line_MHz": 0.716}, "Al6": {"Vzz_1e21_V_per_m2": -0.7, "asymmetry": 0.82, "Vzz_axis": "towards a neighbouring Pt", "isotope": "27Al", "quadrupole_coupling_size_MHz": 2.47, "highest_NQR_line_MHz": 0.673}}}, "ground_state": {"method": "r²SCAN", "program": "dft", "energy_above_hull_meV_per_atom": 0, "magnetic_order": "none"}, "notes_on_the_results": {"notes": ["In 10²¹ V/m², Vzz comes out as +7.78 (asymmetry 0.40) at Pt1 and +12.5 (asymmetry 0.56) at Pt2. That isn't given as a value, since it's what is left of large parts that cancel, on which our codes have disagreed.", "By Löwdin's projections, Al3's p orbital along the axis of Vzz holds 0.70 electrons, and the two across it 0.79 each on average; Al4's p orbital along the axis of Vzz holds 0.77 electrons, and the two across it 0.64 each on average; Al6's p orbital along the axis of Vzz holds 0.75 electrons, and the two across it 0.74 each on average. These counts move charge from anions to cations, so they compare only between sites with like neighbours, and to about 0.03 electron. So small an imbalance says little about the gradient.", "Where the asymmetry is near 1, Vzz's sign and axis say little."]}, "run_times": {"this_property": ["r²SCAN single point with electric field gradients, 2 runs (58 atoms): 32 s (4×4×4 k-mesh) and 40 s (108 k-points) on 16 vCPUs (Intel Xeon).", "r²SCAN single point (58 atoms, 96 k-points): 46 s on 16 vCPUs (AMD EPYC).", "Together these used 31 vCPU-minutes."]}}